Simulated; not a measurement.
{"formula": "Ba2BiNbO6", "space_group": "R-3", "property": "relaxed structure and formation energy", "method": {"name": "r²SCAN", "program": "dft", "known_error": "On oxides and halides in our tests, it missed measured formation enthalpies by 0.07 eV per atom and volumes by 1% on average. Its competing phases and elements may have used any of our builds. Put on one zero, their energies agreed within 0.13 meV per atom in nine of ten, but about one magnetic run in fifty ended in another state."}, "notes": ["A learned potential took the relaxation's first steps, and DFT finished it. No distortion of lower symmetry was looked for, except any that an order of spins or orbitals brings, so the crystal may be unstable against one.", "The values with spin–orbit coupling rest on a further run, with no atom moved. All the others leave it out. In our tests on four compounds of Pb, formation energies lay 0.12 eV per atom below measured enthalpies on average without the coupling, and 0.03 below with it.", "The hull is built from a list of measured and predicted phases of these elements, in the same method. Most of those were relaxed by a learned potential and then loosely by DFT, which in a few left the potential's cell as it was.", "In our tests the cohesive energies of 22 transition metals missed by 0.4 eV per atom on average, and a compound carries its elements' errors in proportion.", "Without spin–orbit coupling, which lowers free atoms of Tl, Pb, Bi and Po, the cohesive energy is too high.", "The formation energy is relative to bcc Ba, rhombohedral Bi, bcc Nb and O₂ molecules.", "Our list of phases has no other structure of this formula, so none was compared.", "The relaxed crystal is itself among the listed phases, one from the Materials Project.", "With spin–orbit coupling a gap in r²SCAN is usually too narrow, so it needn't be nearer the real one than the gap without."], "structure": {"cell": {"a": 6.095, "c": 14.709}, "sites": [["Ba", "6c", 0, 0, 0.2512], ["Bi", "3a", 0, 0, 0], ["Nb", "3b", 0, 0, 0.5], ["O", "18f", 0.0297, 0.4612, 0.2446]], "relaxed_in": "r²SCAN", "before_relaxation": {"source": "a calculated one from the Materials Project", "space_group": "R-3", "cell": {"a": 6.167, "c": 14.981}, "sites": [["Ba", "6c", 0, 0, 0.2512], ["Bi", "3a", 0, 0, 0], ["Nb", "3b", 0, 0, 0.5], ["O", "18f", 0.0279, 0.4633, 0.2448]]}}, "values": {"formation_energy_eV_per_atom": -2.695, "energy_above_hull_meV_per_atom": 22, "cohesive_energy_eV_per_atom": 5.68, "band_gap_eV": 2.43, "gap_is_direct": false, "least_direct_gap_eV": 2.46, "density_g_per_cm3": 7.08, "volume_Å3_per_atom": 15.78, "magnetic_order": "none", "formation_energy_with_spin_orbit_eV_per_atom": -2.644, "band_gap_with_spin_orbit_eV": 2.08, "least_direct_gap_with_spin_orbit_eV": 2.11, "dimensions_of_bonding": 3, "is_polar": false, "nearest_neighbours_Å": {"Nb–O": 2.0, "Bi–O": 2.34, "Ba–O": 2.73}, "neighbours": {"Ba": "12 O at 2.73 to 3.38 Å [distorted BaO₁₂ cuboctahedron]", "Bi": "6 O at 2.34 Å [BiO₆ octahedron]", "Nb": "6 O at 2.00 Å [NbO₆ octahedron]", "O": "1 Nb at 2.00 Å, 1 Bi at 2.34 Å (Nb–O–Bi 162°) and 4 Ba at 2.73 to 3.38 Å"}, "shortest_distances_of_other_pairs_Å": {"Ba–Nb": 3.66, "Ba–Bi": 3.69}, "lowest_mixture_of_other_formulas": [{"formula": "Ba5Nb4O15", "space_group": "P-3m1", "share_of_atoms": 0.6, "formation_energy_eV_per_atom": -3.21, "structure_is_from": "the Materials Project"}, {"formula": "Ba2Bi2O5", "space_group": "P2_1/c", "share_of_atoms": 0.225, "formation_energy_eV_per_atom": -2.091, "structure_is_from": "the Materials Project"}, {"formula": "BaBi2O4", "space_group": "C2/m", "share_of_atoms": 0.175, "formation_energy_eV_per_atom": -1.831, "structure_is_by_analogy": true}], "energy_above_that_mixture_meV_per_atom": 22}, "measured": ["Measured on Ba2BiNbO6 (double perovskite, R-3): band gap 2.8 eV (film, 300 K, UV-vis-NIR absorption).", "Measured on Ba2BiNbO6 (double perovskite, R-3): smallest direct gap 3.24 eV (film, UV-vis transmission and reflection)."], "notes_on_the_results": {"notes": ["Through its 12 O, Ba shares faces with 6 Ba, 4 Bi and 4 Nb, and corners with 12 Ba. Through its 6 O, Bi shares faces with 8 Ba, and corners with 6 Nb. Through its 6 O, Nb shares faces with 8 Ba, and corners with 6 Bi.", "No moments survive from a start with parallel spins.", "The band gap is indirect, from the zone-boundary point k = (0, 0, 1.5) to the zone-boundary point k = (0.5, 0, 0.5). The least direct gap lies at the zone-boundary point k = (0.5, 0, 0.5). Here k is in the reciprocal axes of the conventional cell.", "Without spin–orbit coupling, a wide gap in r²SCAN of an oxide of Bi is typically within about 10% of the measured edge of absorption."]}, "run_times": {"relaxation_and_ground_state": ["r²SCAN single point, 3 runs (10 atoms): from 4 s (50 k-points) to 10 s (6×6×6 k-mesh) on 4 vCPUs, summing to 20 s.", "r²SCAN relaxation (10 atoms, 4×4×4 k-mesh, 5 steps): 24 s on 4 vCPUs (Intel Xeon).", "r²SCAN single point with band energies, 2 runs (10 atoms, 4×4×4 k-mesh): 9 s (bands at 80 k-points) and 19 s (bands at 34 k-points) on 4 vCPUs (AMD EPYC).", "r²SCAN+SOC single point with band energies, 2 runs (10 atoms, 50 k-points): 11 s (bands at 7 k-points) and 14 s (with a search for the band edges over many further k-points) on 4 vCPUs (Intel Xeon 6975P-C).", "Together these used 6.5 vCPU-minutes."]}}